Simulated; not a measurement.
{"subject": "A step of wet etching: the Si–O bond of Si(OSiH₃)F₂–OSiH₃, attacked in water by water, helped by NH₄⁺, with 3 further water molecules", "context": "The cluster is a free molecule that stands for one site of SiO₂, with no lattice to hold it. The etchant is met in ammonium salts. Clusters and etchants are crossed systematically, so this needn't be a workable etch, and one step's rate isn't a film's etch rate.", "cluster_smiles": "F[Si:1](F)(O[SiH3])[O:2][SiH3]", "etchant_smiles": "[OH2:3].[NH4+]", "numbered_atoms": "1 is the centre, 2 leaves it, and 3 or an atom like it attacks. Protons on N, O, S and halogens are free to move, so the names are of the starting forms.", "total_charge": 1, "method": {"search": "A learned potential (OrbMol-v2), with a correction for the solvent that we fitted to DFT, searched at random for the complexes, intermediates and saddles, with protons passing directly or by way of the other molecules. It kept only paths on which the named etchant breaks the named bond, though a water may bind the centre too, and which leave the cluster's other bonds whole. So an attack by another of the molecules, on another bond or on a capping group may be faster. Most of that search ran on a quicker network that we taught to copy the potential, which then refined the lowest. All structures are closed shells, so no path by way of radicals, or of the solid's own electrons and holes, was searched.", "structures_and_vibrations": "B3LYP-D4 in PySCF, in a C-PCM continuum of water with SMD's radii (but at least 2 Å for metals), then converged the lowest candidates, followed each saddle downhill to both its ends by relaxations in short steps, and gave the vibrations, by differences of its forces. Its basis is def2-SVP on H to F, and def2-TZVP on heavier atoms without the main groups' f functions, with diffuse functions on N, chalcogens and halogens. Every structure, vibration and energy here is from DFT or beyond. ", "energies": "Final energies are single points by PySCF, in the def2-TZVPD basis with density fitting, in SMD's continuum of water at 25 °C, with SMD18's radii for Br and I and at least 2 Å for each metal. Elements past Kr have def2's scalar-relativistic core potentials, and there is no other relativity, no spin–orbit coupling and no counterpoise correction. The second continuum is C-PCM, with 1.2 times the van der Waals radii (1.32 Å for H, and at least 2.4 Å for metals) and no surface tensions. The values in a vacuum are on the same structures. There most ions with two or more negative charges don't bind their last electrons, which only the basis holds in. CCSD(T) is a composite estimate of its basis limit in a vacuum, with ωB97M-V's solvation energy added: Hartree–Fock in quadruple zeta, MP2's correlation extrapolated from triple and quadruple zeta (both by PySCF), and Psi4's DLPNO-CCSD(T) less its local MP2 in triple zeta, with its normal cut-offs, but for a tight one on pairs and looser ones on triples. The bases are jun-cc-pV(n+d)Z for H, B to F and Al to Cl, cc-pwCVnZ for the d block, and aug-cc-pwCVnZ less its highest diffuse shell for the heavier p block, with core potentials from Cu on. The d block's outer cores and the heavier p block's d shells are correlated, and other cores are frozen. On 14 small reactions of ours, the local approximation was 0.014 eV (0.6% of their mean size) from canonical CCSD(T) on average, and at most 0.04 eV (3%), and bound every complex a little too weakly.", "charges_and_bond_orders": "Charges, Wiberg's bond orders (both in intrinsic atomic orbitals) and frontier levels are ωB97M-V's in SMD. Atoms are numbered by their lines in that point's own structure, and angles are in degrees.", "free_energies": "A free energy adds to each method's energy the zero-point and thermal terms of a rigid rotor and harmonic oscillator, with Grimme's free-rotor entropy for soft modes, at 1 mol/L. Each state is the lowest arrangement that was found for it, with no symmetry number or entropy of conformers, so values are for one bond. Changes of conformer and of hydrogen bonds, the moves of protons away from an intermediate's centre or within the reactants' and products' complexes, and a metal's uptake of water are all taken to be fast.", "barriers_and_rates": "The barrier is the largest rise in free energy along the path, from the separate reactants, their complex, or any intermediate that is reached before that rise's top. B3LYP-D4, with estimated thermal terms, judges which minima off the path are so reached. But where such a minimum seemed deep enough to raise the barrier, and its way in lay within about 30 kJ/mol of that top, ωB97M-V at 25 °C settles it for all methods. Every method's barrier is along the path that is lowest by ωB97M-V, which needn't be its own lowest. Rates are Eyring's, with no tunnelling or recrossing. The continuum is that of pure water at 25 °C at every temperature, which is a rough stand-in for a hot or concentrated bath, and its own entropy is counted in the energy. Bringing molecules together costs a gas's entropy here, so a barrier from the separate reactants probably grows too fast with temperature, by roughly 15 kJ/mol in 100 K, and these rates give no reliable activation energy."}, "known_errors": "These calculations missed their check against measurements, in every method. On 31 measured rates of molecules in water, ωB97M-V's barriers are 13 kJ/mol (17%) off on average, which is over a hundredfold in rate. It orders 49 of 53 clearly different pairs of molecules' rates rightly, but its differences are about as far off as the measured ones are large. Against 19 etch rates of Si, Ge and their compounds, each taken as one site's barrier, it's 27 kJ/mol (30%) off, and orders only 16 of 21 clear pairs rightly, so it doesn't predict selectivities. Its 22 activation energies are 30 kJ/mol (51%) too low on average. No molecule tested an oxidation, fluoride's attack on Si, or any bond of Si or Ge but Si–O, and nothing tested HfO₂, ZrO₂, a low-k film or any III–V compound but AlN. For Si–O bonds, ωB97M-V's barriers are 13 kJ/mol (19%) too high on average for four methylsiloxanes with H₃O⁺ and OH⁻, but 30 (30%) too low against six etch rates of silica. Water's own path also runs in such a bath, so a barrier above water's doesn't mean that this etchant slows the step. In our own tests, three new searches in place of the one, with an earlier and less thorough way of following them up, moved 102 barriers by 4 kJ/mol (6%) on average, 13 of them by over 10, and by at most 26. Converging and vibrating the structures again in a triple-zeta basis on every atom moved 21 smaller cases' barriers by 1.2 kJ/mol (1.4%) on average, and by at most 4. The forces leave out the grid's response. Adding it, on a finer grid, moved 34 structures' free energies by 0.3 kJ/mol on average (0.4% of a typical barrier), and by at most 3.", "separate_reactants": {"about": "The zero of every level is the cluster alone at 1 mol/L, and the etchant together with its waters at 1 mol/L, each in the continuum. The etchant's waters are arranged as in a further search, for forms with fewer hydrogen bonds, whose softer vibrations lower the free energy. ", "cluster": {"centre": "Si2", "centre's_charge": 2.09, "centre's_neighbours": [{"atoms": "Si2–O6", "group": "O(Si), which leaves", "length_ang": 1.59, "bond_order": 0.78, "charge": -1.02, "hydrogen_bonds_accepted": 0}, {"atoms": "Si2–F1", "group": "F", "length_ang": 1.597, "bond_order": 0.64, "charge": -0.58, "hydrogen_bonds_accepted": 0, "angle_from_the_leaving_atom": 109}, {"atoms": "Si2–F3", "group": "F", "length_ang": 1.596, "bond_order": 0.64, "charge": -0.58, "hydrogen_bonds_accepted": 0, "angle_from_the_leaving_atom": 109}, {"atoms": "Si2–O4", "group": "O(Si)", "length_ang": 1.589, "bond_order": 0.78, "charge": -1.02, "hydrogen_bonds_accepted": 0, "angle_from_the_leaving_atom": 115}], "highest_filled_eV": -11.351, "lowest_empty_eV": 0.655, "imaginary_modes_counted_as_real_per_cm": ["36i"]}, "etchant_with_its_waters": {"molecules": "NH₄⁺ + 4 H₂O", "highest_filled_eV": -11.827, "imaginary_modes_counted_as_real_per_cm": ["42i", "26i", "24i"]}}, "mechanism": "associative: the centre takes a new group, and the bond breaks afterwards", "lowest_path_found": [{"point": "the reactants' complex", "molecules": "Si₃H₆O₂F₂ + NH₄⁺ + 4 H₂O", "free_energy_at_25_C_kJ_per_mol": {"ωB97M-V": 43.9, "PBE0-D3(BJ)": 44.6, "r²SCAN-D4": 34.9, "LC-ωPBE-D3(BJ)": 48.3, "ωB97M-V in C-PCM": 46.6}, "energy_without_thermal_terms_by_ωB97M-V_kJ_per_mol": -47.4, "centre": "Si2", "centre's_charge": 2.06, "centre's_neighbours": [{"atoms": "Si2–O6", "group": "O(Si), which leaves", "length_ang": 1.584, "bond_order": 0.79, "charge": -1.01, "hydrogen_bonds_accepted": 0}, {"atoms": "Si2–F1", "group": "F", "length_ang": 1.595, "bond_order": 0.64, "charge": -0.57, "hydrogen_bonds_accepted": 0, "angle_from_the_leaving_atom": 112}, {"atoms": "Si2–F3", "group": "F", "length_ang": 1.599, "bond_order": 0.64, "charge": -0.57, "hydrogen_bonds_accepted": 0, "angle_from_the_leaving_atom": 108}, {"atoms": "Si2–O4", "group": "O(Si)", "length_ang": 1.604, "bond_order": 0.76, "charge": -1.01, "hydrogen_bonds_accepted": 1, "angle_from_the_leaving_atom": 116}]}, {"point": "saddle 1", "what": "Between the two ends of its descents, Si2–O10 forms.", "unstable_mode_per_cm": "167i", "that_mode_mostly_changes": ["Si2–O10"], "free_energy_at_25_C_kJ_per_mol": {"ωB97M-V": 53.9, "PBE0-D3(BJ)": 57.3, "r²SCAN-D4": 47.6, "LC-ωPBE-D3(BJ)": 59.4, "ωB97M-V in C-PCM": 60.9}, "energy_without_thermal_terms_by_ωB97M-V_kJ_per_mol": -41.1, "centre": "Si2", "centre's_charge": 2.0, "centre's_neighbours": [{"atoms": "Si2–O6", "group": "O(Si), which leaves", "length_ang": 1.624, "bond_order": 0.72, "charge": -1.01, "hydrogen_bonds_accepted": 1}, {"atoms": "Si2–F1", "group": "F", "length_ang": 1.61, "bond_order": 0.63, "charge": -0.58, "hydrogen_bonds_accepted": 0, "angle_from_the_leaving_atom": 116}, {"atoms": "Si2–F3", "group": "F", "length_ang": 1.637, "bond_order": 0.58, "charge": -0.61, "hydrogen_bonds_accepted": 0, "angle_from_the_leaving_atom": 99}, {"atoms": "Si2–O4", "group": "O(Si)", "length_ang": 1.61, "bond_order": 0.75, "charge": -1.01, "hydrogen_bonds_accepted": 0, "angle_from_the_leaving_atom": 121}, {"atoms": "Si2–O10", "group": "OH₂", "length_ang": 2.261, "bond_order": 0.22, "charge": -0.74, "hydrogen_bonds_accepted": 0, "angle_from_the_leaving_atom": 82}]}, {"point": "intermediate 1", "what": "an adduct", "molecules": "Si₃H₈O₃F₂ + NH₄⁺ + 3 H₂O", "free_energy_at_25_C_kJ_per_mol": {"ωB97M-V": 50.0, "PBE0-D3(BJ)": 49.6, "r²SCAN-D4": 39.2, "LC-ωPBE-D3(BJ)": 51.7, "ωB97M-V in C-PCM": 59.7}, "energy_without_thermal_terms_by_ωB97M-V_kJ_per_mol": -51.7, "centre": "Si2", "centre's_charge": 1.97, "centre's_neighbours": [{"atoms": "Si2–O6", "group": "O(Si), which leaves", "length_ang": 1.644, "bond_order": 0.7, "charge": -1.02, "hydrogen_bonds_accepted": 0}, {"atoms": "Si2–F1", "group": "F", "length_ang": 1.631, "bond_order": 0.6, "charge": -0.59, "hydrogen_bonds_accepted": 0, "angle_from_the_leaving_atom": 123}, {"atoms": "Si2–F3", "group": "F", "length_ang": 1.701, "bond_order": 0.51, "charge": -0.62, "hydrogen_bonds_accepted": 0, "angle_from_the_leaving_atom": 93}, {"atoms": "Si2–O4", "group": "O(Si)", "length_ang": 1.661, "bond_order": 0.67, "charge": -1.01, "hydrogen_bonds_accepted": 1, "angle_from_the_leaving_atom": 120}, {"atoms": "Si2–O8", "group": "OH₂", "length_ang": 1.835, "bond_order": 0.44, "charge": -0.71, "hydrogen_bonds_accepted": 0, "angle_from_the_leaving_atom": 87}]}, {"point": "saddle 2", "what": "Between the two ends of its descents, H25 moves from O10 to O11.", "unstable_mode_per_cm": "533i", "that_mode_mostly_changes": ["O10–H25", "O11–H25"], "free_energy_at_25_C_kJ_per_mol": {"ωB97M-V": 53.6, "PBE0-D3(BJ)": 49.8, "r²SCAN-D4": 37.1, "LC-ωPBE-D3(BJ)": 52.8, "ωB97M-V in C-PCM": 66.2}, "energy_without_thermal_terms_by_ωB97M-V_kJ_per_mol": -39.1, "centre": "Si2", "centre's_charge": 1.96, "centre's_neighbours": [{"atoms": "Si2–O6", "group": "O(Si), which leaves", "length_ang": 1.647, "bond_order": 0.71, "charge": -1.02, "hydrogen_bonds_accepted": 0}, {"atoms": "Si2–F1", "group": "F", "length_ang": 1.704, "bond_order": 0.51, "charge": -0.62, "hydrogen_bonds_accepted": 0, "angle_from_the_leaving_atom": 93}, {"atoms": "Si2–F3", "group": "F", "length_ang": 1.646, "bond_order": 0.58, "charge": -0.58, "hydrogen_bonds_accepted": 1, "angle_from_the_leaving_atom": 118}, {"atoms": "Si2–O4", "group": "O(Si)", "length_ang": 1.647, "bond_order": 0.69, "charge": -1.02, "hydrogen_bonds_accepted": 0, "angle_from_the_leaving_atom": 125}, {"atoms": "Si2–O10", "group": "OH", "length_ang": 1.832, "bond_order": 0.46, "charge": -0.76, "hydrogen_bonds_accepted": 2, "angle_from_the_leaving_atom": 89}], "other_changing_bonds": [{"atoms": "O10–H25", "length_ang": 1.21, "bond_order": 0.42}, {"atoms": "O11–H25", "length_ang": 1.208, "bond_order": 0.42}]}, {"point": "intermediate 2", "what": "an adduct", "molecules": "Si₃H₇O₃F₂⁻ + NH₄⁺ + H₃O⁺ + 2 H₂O", "free_energy_at_25_C_kJ_per_mol": {"ωB97M-V": 48.4, "PBE0-D3(BJ)": 45.8, "r²SCAN-D4": 32.9, "LC-ωPBE-D3(BJ)": 49.1, "ωB97M-V in C-PCM": 65.6}, "energy_without_thermal_terms_by_ωB97M-V_kJ_per_mol": -56.3, "centre": "Si2", "centre's_charge": 1.95, "centre's_neighbours": [{"atoms": "Si2–O6", "group": "O(Si), which leaves", "length_ang": 1.655, "bond_order": 0.7, "charge": -1.02, "hydrogen_bonds_accepted": 0}, {"atoms": "Si2–F1", "group": "F", "length_ang": 1.734, "bond_order": 0.46, "charge": -0.62, "hydrogen_bonds_accepted": 1, "angle_from_the_leaving_atom": 91}, {"atoms": "Si2–F3", "group": "F", "length_ang": 1.71, "bond_order": 0.49, "charge": -0.64, "hydrogen_bonds_accepted": 0, "angle_from_the_leaving_atom": 91}, {"atoms": "Si2–O4", "group": "O(Si)", "length_ang": 1.674, "bond_order": 0.65, "charge": -1.01, "hydrogen_bonds_accepted": 1, "angle_from_the_leaving_atom": 120}, {"atoms": "Si2–O12", "group": "OH", "length_ang": 1.69, "bond_order": 0.66, "charge": -0.84, "hydrogen_bonds_accepted": 1, "angle_from_the_leaving_atom": 121}], "imaginary_modes_counted_as_real_per_cm": ["24i"]}, {"point": "saddle 3", "what": "Between the two ends of its descents, H22 moves from O8 to O4.", "unstable_mode_per_cm": "221i", "that_mode_mostly_changes": ["O8–H22", "O4–H22"], "free_energy_at_25_C_kJ_per_mol": {"ωB97M-V": 58.7, "PBE0-D3(BJ)": 55.2, "r²SCAN-D4": 44.1, "LC-ωPBE-D3(BJ)": 59.0, "ωB97M-V in C-PCM": 67.7}, "energy_without_thermal_terms_by_ωB97M-V_kJ_per_mol": -38.5, "note": "By ωB97M-V, with the thermal terms, it lies under a neighbouring minimum, and so is no barrier from that side.", "centre": "Si2", "centre's_charge": 1.97, "centre's_neighbours": [{"atoms": "Si2–O6", "group": "O(Si), which leaves", "length_ang": 1.649, "bond_order": 0.68, "charge": -1.01, "hydrogen_bonds_accepted": 0}, {"atoms": "Si2–F1", "group": "F", "length_ang": 1.695, "bond_order": 0.53, "charge": -0.63, "hydrogen_bonds_accepted": 0, "angle_from_the_leaving_atom": 93}, {"atoms": "Si2–F3", "group": "F", "length_ang": 1.635, "bond_order": 0.59, "charge": -0.59, "hydrogen_bonds_accepted": 0, "angle_from_the_leaving_atom": 120}, {"atoms": "Si2–O4", "group": "OH(Si)", "length_ang": 1.837, "bond_order": 0.44, "charge": -0.88, "hydrogen_bonds_accepted": 0, "angle_from_the_leaving_atom": 87}, {"atoms": "Si2–O11", "group": "OH", "length_ang": 1.666, "bond_order": 0.7, "charge": -0.88, "hydrogen_bonds_accepted": 1, "angle_from_the_leaving_atom": 123}], "other_changing_bonds": [{"atoms": "O4–H22", "length_ang": 1.138, "bond_order": 0.48}, {"atoms": "O8–H22", "length_ang": 1.291, "bond_order": 0.34}]}, {"point": "intermediate 3", "what": "an adduct", "molecules": "Si₃H₈O₃F₂ + NH₄⁺ + 3 H₂O", "free_energy_at_25_C_kJ_per_mol": {"ωB97M-V": 58.9, "PBE0-D3(BJ)": 56.7, "r²SCAN-D4": 46.3, "LC-ωPBE-D3(BJ)": 60.1, "ωB97M-V in C-PCM": 66.7}, "energy_without_thermal_terms_by_ωB97M-V_kJ_per_mol": -39.5, "note": "It's the same molecule as intermediate 4, but for its conformer and any protons away from the centre, with a like group named as the one that leaves. So no saddle need be crossed between them.", "centre": "Si2", "centre's_charge": 1.97, "centre's_neighbours": [{"atoms": "Si2–O6", "group": "O(Si), which leaves", "length_ang": 1.646, "bond_order": 0.68, "charge": -1.01, "hydrogen_bonds_accepted": 0}, {"atoms": "Si2–F1", "group": "F", "length_ang": 1.689, "bond_order": 0.53, "charge": -0.62, "hydrogen_bonds_accepted": 0, "angle_from_the_leaving_atom": 94}, {"atoms": "Si2–F3", "group": "F", "length_ang": 1.632, "bond_order": 0.6, "charge": -0.59, "hydrogen_bonds_accepted": 0, "angle_from_the_leaving_atom": 120}, {"atoms": "Si2–O4", "group": "OH(Si)", "length_ang": 1.856, "bond_order": 0.42, "charge": -0.86, "hydrogen_bonds_accepted": 0, "angle_from_the_leaving_atom": 86}, {"atoms": "Si2–O11", "group": "OH", "length_ang": 1.663, "bond_order": 0.71, "charge": -0.88, "hydrogen_bonds_accepted": 1, "angle_from_the_leaving_atom": 123}]}, {"point": "intermediate 4", "what": "an adduct", "molecules": "Si₃H₈O₃F₂ + NH₄⁺ + 3 H₂O", "free_energy_at_25_C_kJ_per_mol": {"ωB97M-V": 61.1, "PBE0-D3(BJ)": 59.1, "r²SCAN-D4": 50.1, "LC-ωPBE-D3(BJ)": 62.2, "ωB97M-V in C-PCM": 65.2}, "energy_without_thermal_terms_by_ωB97M-V_kJ_per_mol": -37.7, "note": "It's the same molecule as intermediate 3, but for its conformer and any protons away from the centre, with a like group named as the one that leaves. So no saddle need be crossed between them.", "centre": "Si2", "centre's_charge": 1.98, "centre's_neighbours": [{"atoms": "Si2–O6", "group": "OH(Si), which leaves", "length_ang": 1.923, "bond_order": 0.37, "charge": -0.85, "hydrogen_bonds_accepted": 0}, {"atoms": "Si2–F1", "group": "F", "length_ang": 1.628, "bond_order": 0.6, "charge": -0.59, "hydrogen_bonds_accepted": 0, "angle_from_the_leaving_atom": 86}, {"atoms": "Si2–F3", "group": "F", "length_ang": 1.674, "bond_order": 0.54, "charge": -0.62, "hydrogen_bonds_accepted": 0, "angle_from_the_leaving_atom": 177}, {"atoms": "Si2–O4", "group": "O(Si)", "length_ang": 1.643, "bond_order": 0.68, "charge": -1.01, "hydrogen_bonds_accepted": 0, "angle_from_the_leaving_atom": 85}, {"atoms": "Si2–O8", "group": "OH", "length_ang": 1.644, "bond_order": 0.74, "charge": -0.9, "hydrogen_bonds_accepted": 1, "angle_from_the_leaving_atom": 90}]}, {"point": "saddle 4", "what": "Between the two ends of its descents, Si2–O6 breaks.", "unstable_mode_per_cm": "152i", "that_mode_mostly_changes": ["Si2–O6"], "free_energy_at_25_C_kJ_per_mol": {"ωB97M-V": 63.5, "PBE0-D3(BJ)": 63.4, "r²SCAN-D4": 54.4, "LC-ωPBE-D3(BJ)": 68.2, "ωB97M-V in C-PCM": 66.1}, "energy_without_thermal_terms_by_ωB97M-V_kJ_per_mol": -31.6, "centre": "Si2", "centre's_charge": 2.01, "centre's_neighbours": [{"atoms": "Si2–O6", "group": "OH(Si), which leaves", "length_ang": 2.28, "bond_order": 0.2, "charge": -0.88, "hydrogen_bonds_accepted": 0}, {"atoms": "Si2–F1", "group": "F", "length_ang": 1.608, "bond_order": 0.63, "charge": -0.58, "hydrogen_bonds_accepted": 0, "angle_from_the_leaving_atom": 80}, {"atoms": "Si2–F3", "group": "F", "length_ang": 1.637, "bond_order": 0.58, "charge": -0.61, "hydrogen_bonds_accepted": 0, "angle_from_the_leaving_atom": 176}, {"atoms": "Si2–O4", "group": "O(Si)", "length_ang": 1.617, "bond_order": 0.72, "charge": -1.01, "hydrogen_bonds_accepted": 0, "angle_from_the_leaving_atom": 80}, {"atoms": "Si2–O8", "group": "OH", "length_ang": 1.622, "bond_order": 0.78, "charge": -0.9, "hydrogen_bonds_accepted": 1, "angle_from_the_leaving_atom": 84}]}, {"point": "the products' complex", "molecules": "Si₂H₄O₂F₂ + SiH₄O + NH₄⁺ + 3 H₂O", "free_energy_at_25_C_kJ_per_mol": {"ωB97M-V": 46.3, "PBE0-D3(BJ)": 40.3, "r²SCAN-D4": 32.6, "LC-ωPBE-D3(BJ)": 49.1, "ωB97M-V in C-PCM": 49.8}, "energy_without_thermal_terms_by_ωB97M-V_kJ_per_mol": -46.5, "centre": "Si2", "centre's_charge": 2.06, "centre's_neighbours": [{"atoms": "Si2–O6", "group": "OH(Si), which leaves", "length_ang": 3.558, "bond_order": 0, "charge": -0.9, "hydrogen_bonds_accepted": 1}, {"atoms": "Si2–F1", "group": "F", "length_ang": 1.601, "bond_order": 0.64, "charge": -0.58, "hydrogen_bonds_accepted": 0}, {"atoms": "Si2–F3", "group": "F", "length_ang": 1.599, "bond_order": 0.64, "charge": -0.58, "hydrogen_bonds_accepted": 0}, {"atoms": "Si2–O4", "group": "O(Si)", "length_ang": 1.594, "bond_order": 0.77, "charge": -1.02, "hydrogen_bonds_accepted": 0}, {"atoms": "Si2–O8", "group": "OH", "length_ang": 1.601, "bond_order": 0.81, "charge": -0.92, "hydrogen_bonds_accepted": 1}]}], "barrier": {"at_25_C_kJ_per_mol": {"ωB97M-V": 63.5, "PBE0-D3(BJ)": 63.4, "r²SCAN-D4": 54.4, "LC-ωPBE-D3(BJ)": 68.2, "ωB97M-V in C-PCM": 67.7}, "range_over_the_methods_kJ_per_mol": 13.8, "that_range_as_percent_of_ωB97M-V's_barrier": 22, "by_ωB97M-V_it_runs": "from the separate reactants to saddle 4", "its_parts_by_ωB97M-V_kJ_per_mol": {"energy_in_a_vacuum": 20.7, "the_continuum": -52.3, "zero_point_energy": 20.6, "thermal_enthalpy": -13.0, "minus_T_times_entropy": 87.5}, "the_same_rise_by_the_structures'_B3LYP-D4_kJ_per_mol": 64.7}, "rates": [{"celsius": 25, "barrier_by_ωB97M-V_kJ_per_mol": 63.5, "log10_of_the_rate_per_second_with_1_mol_per_L_of_etchant": {"ωB97M-V": 1.7, "PBE0-D3(BJ)": 1.7, "r²SCAN-D4": 3.3, "LC-ωPBE-D3(BJ)": 0.8, "ωB97M-V in C-PCM": 0.9}, "log10_of_the_dilute_rate_constant_from_the_separate_reactants_by_ωB97M-V_L_per_mol_s": 1.7}, {"celsius": 80, "barrier_by_ωB97M-V_kJ_per_mol": 78.3, "log10_of_the_rate_per_second_with_1_mol_per_L_of_etchant": {"ωB97M-V": 1.3, "PBE0-D3(BJ)": 1.3, "r²SCAN-D4": 2.6, "LC-ωPBE-D3(BJ)": 0.6, "ωB97M-V in C-PCM": 0.5}}], "net_reaction": {"about": "That bond's reaction with the neutral reagent, between separate molecules in the continuum with no explicit water, each at 1 mol/L but for water, which is pure. Against eight measured equilibria, ωB97M-V's net reactions are 28 kJ/mol (109%) too favourable for the four in which HF replaces a borate's OH, and 6 (47%) off on average for the rest.", "smiles": "F[Si](F)(O[SiH3])O[SiH3] + O >> O[SiH3] + O[Si](F)(F)O[SiH3]", "free_energy_at_25_C_kJ_per_mol": {"ωB97M-V": 6.5, "PBE0-D3(BJ)": 7.6, "r²SCAN-D4": 5.5, "LC-ωPBE-D3(BJ)": 9.4, "CCSD(T)": 9.1, "ωB97M-V in C-PCM": 7.0}, "energy_without_thermal_terms_by_ωB97M-V_kJ_per_mol": 17.1}, "other_saddles_or_held_points": {"about": "These are the structures' own B3LYP-D4 energies, with no thermal terms, above the reactants' complex. None is on the paths above.", "list": [{"between": ["intermediate 4", "intermediate 2"], "is_a_saddle": true, "energy_kJ_per_mol": 18.9, "changing_bonds_ang": ["O–H 1.27", "O–H 1.15"]}]}, "starts_in_the_search": 10663, "series": ["Si–OSiH₃, with F or OSiH₃ on the centre, in which what changes is the number of OSiH₃ groups on the centre", "Si(OSiH₃)–OSiH₃, with OH or F on the centre, in which what changes is the number of F groups on the centre", "Si(OSiH₃)F₂–OSiH₃ with each etchant"], "structures_ang": {"the separate cluster": ["F 0.261 2.665 0.626", "Si -0.542 1.388 0.104", "F -1.991 1.951 -0.260", "O 0.155 0.840 -1.214", "Si 0.895 -0.224 -2.245", "O -0.681 0.331 1.283", "Si -0.407 -1.057 2.145", "H 0.279 -0.064 -3.579", "H 0.693 -1.600 -1.737", "H 2.336 0.105 -2.293", "H 0.588 -1.880 1.422", "H 0.105 -0.674 3.479", "H -1.691 -1.781 2.269"], "the reactants' complex": ["F 1.337 0.613 -0.748", "Si 1.819 0.046 0.662", "F 3.413 0.059 0.539", "O 1.364 -1.485 0.813", "Si 0.390 -2.477 1.743", "O 1.402 1.006 1.851", "Si 0.601 1.837 3.035", "O 1.169 -2.454 -2.055", "N -0.627 1.680 -2.688", "O -1.156 -1.024 -2.053", "O -1.332 -0.050 0.522", "O -1.089 2.594 -0.069", "H 1.255 -3.570 2.238", "H -0.161 -1.707 2.878", "H -0.679 -3.026 0.886", "H 0.690 3.281 2.730", "H -0.809 1.398 3.086", "H 1.274 1.543 4.320", "H -0.359 -1.610 -2.104", "H 1.112 -3.411 -2.207", "H -0.816 0.658 -2.572", "H -1.241 2.071 -3.409", "H 1.446 -2.367 -1.127", "H -0.803 2.152 -1.768", "H -1.875 -1.508 -2.485", "H 0.350 1.820 -2.968", "H -2.128 -0.346 0.986", "H -1.375 -0.467 -0.371", "H -1.913 3.076 0.098", "H -1.260 1.668 0.237"], "saddle 1": ["F -0.402 -1.543 -0.675", "Si -1.583 -0.584 -0.146", "F -2.791 -1.410 -0.879", "O -2.049 -0.747 1.386", "Si -2.005 -0.259 2.963", "O -1.751 0.836 -0.918", "Si -1.872 2.465 -0.614", "O 1.761 0.901 -1.437", "N 2.606 -1.686 -0.708", "O 0.201 0.464 0.767", "O 1.728 -1.470 2.008", "O -0.128 0.841 -3.403", "H -3.191 -0.840 3.631", "H -0.770 -0.759 3.608", "H -2.054 1.218 3.040", "H -0.545 3.099 -0.771", "H -2.816 3.020 -1.607", "H -2.383 2.674 0.759", "H 1.143 0.910 -2.212", "H 2.365 1.650 -1.559", "H 3.609 -1.867 -0.818", "H 2.370 -0.733 -1.069", "H 2.346 -1.730 0.300", "H 2.077 -2.393 -1.229", "H 0.745 -0.170 1.292", "H 0.798 0.741 0.028", "H 1.205 -2.178 2.418", "H 2.367 -1.200 2.687", "H -0.901 0.668 -2.837", "H -0.083 0.080 -4.003"], "intermediate 1": ["F -0.631 2.818 0.607", "Si -0.594 1.278 1.145", "F -0.463 1.843 2.744", "O 0.895 0.545 1.199", "Si 1.984 0.419 2.457", "O -1.948 0.405 1.470", "Si -2.812 -0.007 2.816", "O -0.813 0.802 -0.614", "N 2.136 -0.920 -0.970", "O 0.659 1.605 -2.586", "O 0.504 -1.045 -3.282", "O -1.460 -1.636 -1.413", "H 2.482 1.751 2.864", "H 1.381 -0.286 3.610", "H 3.106 -0.385 1.916", "H -1.945 -0.683 3.810", "H -3.874 -0.940 2.372", "H -3.434 1.190 3.429", "H -0.224 1.176 -1.352", "H -1.069 -0.137 -0.846", "H 1.576 -0.373 -0.287", "H 2.338 -1.847 -0.579", "H 3.023 -0.435 -1.146", "H 1.610 -1.023 -1.867", "H 0.208 2.251 -3.151", "H 0.637 0.755 -3.083", "H -0.291 -1.381 -2.812", "H 0.640 -1.621 -4.050", "H -2.409 -1.753 -1.580", "H -1.212 -2.366 -0.822"], "saddle 2": ["F -2.718 -0.812 -0.416", "Si -1.042 -0.766 -0.721", "F -0.916 -2.326 -0.213", "O -0.790 0.417 0.397", "Si -1.700 1.232 1.506", "O -1.262 -0.500 -2.332", "Si -2.567 -0.340 -3.333", "O 2.312 1.389 1.952", "N 1.586 2.017 -0.744", "O 0.768 -0.743 -0.998", "O 2.166 -1.117 0.938", "O 0.517 -2.731 2.260", "H -2.358 0.294 2.446", "H -2.724 2.069 0.838", "H -0.766 2.104 2.257", "H -3.399 0.821 -2.937", "H -3.395 -1.570 -3.327", "H -2.033 -0.117 -4.697", "H 1.649 1.633 2.618", "H 3.165 1.665 2.325", "H 0.786 2.652 -0.827", "H 2.360 2.369 -1.317", "H 1.881 1.949 0.252", "H 1.310 1.066 -1.055", "H 1.484 -0.949 -0.044", "H 1.080 -1.258 -1.759", "H -0.108 -2.862 1.524", "H 2.235 -0.239 1.401", "H 0.841 -3.619 2.477", "H 1.639 -1.728 1.531"], "intermediate 2": ["F -0.052 -0.165 -1.244", "Si 1.430 -0.590 -0.451", "F 2.891 -0.945 0.366", "O 0.538 -1.448 0.676", "Si 0.994 -2.415 1.944", "O 1.976 -1.351 -1.815", "Si 1.356 -1.640 -3.315", "O -1.747 1.910 -1.604", "N -2.100 -0.383 0.910", "O -0.182 2.755 0.234", "O -1.317 1.934 2.443", "O 1.686 1.063 -0.206", "H 1.705 -1.640 2.987", "H -0.266 -2.950 2.513", "H 1.842 -3.537 1.480", "H 1.084 -0.375 -4.040", "H 0.109 -2.440 -3.237", "H 2.379 -2.413 -4.060", "H -1.714 2.386 -2.449", "H -1.206 1.102 -1.728", "H -1.920 0.448 1.509", "H -2.729 -1.030 1.397", "H -2.534 -0.083 0.031", "H -1.191 -0.851 0.710", "H -0.863 2.534 -0.505", "H -0.608 2.496 1.114", "H -0.690 1.726 3.156", "H -1.972 2.531 2.840", "H 0.596 2.102 0.074", "H 2.505 1.271 0.269"], "saddle 3": ["F -0.508 1.459 -2.383", "Si 0.150 0.286 -1.353", "F 0.166 1.356 -0.116", "O 0.899 -0.942 -0.209", "Si 2.280 -1.850 -0.543", "O 1.489 0.085 -2.293", "Si 2.098 0.661 -3.717", "O -0.162 -1.310 1.945", "N -2.109 1.675 1.751", "O 0.163 0.990 3.365", "O -1.191 -0.696 -1.472", "O -2.615 -0.990 0.885", "H 3.483 -0.996 -0.612", "H 2.392 -2.761 0.621", "H 2.104 -2.641 -1.777", "H 1.167 0.376 -4.835", "H 2.339 2.120 -3.627", "H 3.380 -0.043 -3.944", "H -1.130 -1.303 1.729", "H -0.004 -0.511 2.511", "H -2.861 2.192 2.218", "H 0.408 -1.105 0.804", "H -1.783 2.204 0.935", "H -1.310 1.536 2.404", "H 0.988 1.467 3.183", "H 0.103 0.940 4.333", "H -2.235 -1.006 -0.024", "H -1.857 -0.361 -2.092", "H -2.452 0.741 1.440", "H -3.392 -1.570 0.877"], "intermediate 3": ["F -0.633 0.923 -2.627", "Si 0.148 0.062 -1.402", "F -0.045 1.306 -0.362", "O 1.035 -0.831 -0.039", "Si 2.575 -1.522 -0.174", "O 1.549 -0.084 -2.254", "Si 2.153 0.347 -3.731", "O -0.065 -1.003 2.158", "N -2.408 1.602 1.417", "O -0.122 1.556 3.147", "O -1.010 -1.131 -1.363", "O -2.508 -1.206 0.983", "H 3.607 -0.485 -0.364", "H 2.772 -2.187 1.134", "H 2.597 -2.524 -1.256", "H 3.537 -0.176 -3.790", "H 1.344 -0.253 -4.818", "H 2.168 1.822 -3.872", "H -1.011 -1.166 1.925", "H -0.046 -0.108 2.576", "H -2.155 2.050 0.530", "H 0.549 -0.899 0.933", "H -2.591 0.588 1.251", "H -1.612 1.694 2.083", "H 0.636 2.108 2.895", "H -0.219 1.677 4.105", "H -2.086 -1.329 0.103", "H -1.696 -1.023 -2.041", "H -3.243 2.053 1.804", "H -3.221 -1.859 1.047"], "intermediate 4": ["F -0.857 -1.869 -1.267", "Si 0.568 -1.169 -0.906", "F 1.143 -1.423 -2.458", "O 1.739 -2.058 -0.172", "Si 3.077 -2.933 -0.592", "O -0.145 -0.981 0.870", "Si 0.602 -1.530 2.286", "O 0.657 0.467 -1.048", "N -1.424 1.836 -2.418", "O 0.448 2.298 0.986", "O -2.502 -0.067 0.956", "O -2.165 2.517 0.216", "H 4.061 -2.073 -1.290", "H 3.662 -3.444 0.668", "H 2.696 -4.068 -1.465", "H 0.692 -3.003 2.300", "H 1.927 -0.897 2.429", "H -0.301 -1.071 3.367", "H 0.566 1.028 -0.242", "H -0.575 1.308 -2.124", "H -1.111 -0.596 0.937", "H -2.078 1.207 -2.897", "H -1.166 2.602 -3.049", "H -1.862 2.215 -1.549", "H 1.071 3.026 0.827", "H 0.594 2.039 1.910", "H -2.484 0.901 0.736", "H -2.898 -0.131 1.838", "H -1.250 2.616 0.575", "H -2.685 3.252 0.573"], "saddle 4": ["F -0.336 -0.720 -2.358", "Si -0.664 -1.403 -0.939", "F -0.451 -2.951 -1.428", "O -2.224 -1.430 -0.512", "Si -3.554 -2.404 -0.350", "O -0.950 0.794 -0.403", "Si -2.403 1.447 0.079", "O 0.512 -1.348 0.175", "N 3.238 -0.747 -0.560", "O 0.805 0.379 2.245", "O 2.790 1.648 0.838", "O 1.065 2.265 -1.187", "H -3.913 -2.982 -1.665", "H -4.653 -1.552 0.153", "H -3.262 -3.488 0.616", "H -2.188 2.900 0.290", "H -3.446 1.254 -0.954", "H -2.828 0.817 1.348", "H 0.519 -0.649 0.878", "H 2.304 -1.161 -0.373", "H -0.199 1.399 -0.700", "H 3.356 -0.603 -1.569", "H 3.977 -1.372 -0.218", "H 3.278 0.171 -0.062", "H 0.051 0.928 2.514", "H 1.051 -0.120 3.041", "H 2.144 1.291 1.493", "H 3.379 2.245 1.323", "H 0.861 3.211 -1.243", "H 1.743 2.181 -0.472"], "the products' complex": ["F -1.262 0.648 -3.465", "Si -0.820 0.528 -1.931", "F -2.047 -0.246 -1.258", "O -0.707 1.982 -1.290", "Si -0.345 3.599 -1.298", "O -0.428 -0.024 1.562", "Si -0.580 1.520 2.129", "O 0.506 -0.365 -1.845", "N -1.844 -2.320 0.848", "O 0.505 -2.882 -0.630", "O 1.817 -1.470 1.328", "O 2.528 0.446 -0.475", "H 1.098 3.767 -1.022", "H -1.156 4.246 -0.246", "H -0.682 4.153 -2.630", "H -0.448 1.562 3.608", "H -1.932 1.978 1.742", "H 0.451 2.410 1.543", "H 1.328 -0.022 -1.347", "H 2.487 -0.220 0.251", "H -2.703 -2.195 0.304", "H -1.094 -2.720 0.244", "H -1.498 -1.398 1.195", "H 0.448 -0.494 1.574", "H -2.029 -2.948 1.637", "H 0.515 -2.107 -1.234", "H 1.470 -2.161 0.714", "H 2.247 -1.934 2.063", "H 3.383 0.310 -0.911", "H 0.792 -3.643 -1.158"]}, "run_times": ["search by a learned potential (OrbMol-v2) plus a model of solvation (30 atoms): 744 s on 32 vCPUs (AMD EPYC).", "convergence of saddles, with the descents to their ends, by B3LYP-D4 in C-PCM water, in PySCF, 5 runs (30 atoms): 370 to 848 s each on 16 vCPUs (AMD EPYC, Intel Xeon).", "relaxation of the lowest candidates by B3LYP-D4 in C-PCM water, in PySCF, 7 runs (30 atoms): 50 to 863 s each on 16 vCPUs (AMD EPYC, Intel Xeon).", "vibrations by B3LYP-D4 in C-PCM water, in PySCF, 10 runs (30 atoms): 500 to 783 s each on 32 vCPUs (AMD EPYC, Intel Xeon).", "search by a learned potential (OrbMol-v2) plus a model of solvation, 2 runs (13 to 17 atoms): 125 to 461 s each on 16 vCPUs (AMD EPYC, Intel Xeon).", "relaxation of the lowest candidates by B3LYP-D4 in C-PCM water, in PySCF, 5 runs (3 to 17 atoms): 17 to 294 s each on 4 vCPUs (AMD EPYC).", "vibrations by B3LYP-D4 in C-PCM water, in PySCF (13 atoms): 110 s on 16 vCPUs (Intel Xeon).", "vibrations by B3LYP-D4 in C-PCM water, in PySCF, 4 runs (3 to 17 atoms): 7 to 412 s each on 4 vCPUs (AMD EPYC, Intel Xeon).", "search by a learned potential (OrbMol-v2) plus a model of solvation, 3 runs (3 to 10 atoms): 10 to 237 s each on 4 vCPUs (AMD EPYC, Intel Xeon).", "def2-TZVPD single points in PySCF, in four functionals in SMD water, and in ωB97M-V also in C-PCM and a vacuum, 10 runs (30 atoms): 549 to 663 s each on 8 vCPUs (AMD EPYC, Intel Xeon).", "def2-TZVPD single points in PySCF, in four functionals in SMD water, and in ωB97M-V also in C-PCM and a vacuum, 5 runs (3 to 17 atoms): 18 to 279 s each on 4 vCPUs (AMD EPYC, Intel Xeon)."]}